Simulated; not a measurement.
{"formula": "KBiS2", "space_group": "R-3m", "property": "effective masses", "method": {"name": "r²SCAN+rVV10 without spin–orbit coupling or phonons, as the bare bands' conductivity masses, averaged over each edge's carriers at 300 K", "program": "The DFT code and BoltzTraP2 26.3.1", "known_error": "Without spin–orbit coupling, masses in compounds of Tl, Pb, Bi, Po or At can be far off, and in our tests on two lead chalcogenides were about four times the measured ones or more."}, "notes": ["A carrier's mass is the harmonic mean over directions.", "The distance to the next band is the least at one k-point, among the states within 0.1 eV of the edge.", "Spin–orbit coupling on its heavy atoms can change the masses markedly.", "Coordinates of k are in the reciprocal axes of the conventional cell.", "The remaining notes are on the crystal's structure and ground state.", "Without spin–orbit coupling, the gap in r²SCAN+rVV10 of a compound of Pb, Bi or Po can be far wider than the real one, as it is in PbTe and Bi₂Te₃.", "With spin–orbit coupling a gap in r²SCAN+rVV10 is usually too narrow, so it needn't be nearer the real one than the gap without."], "caution": "The crystal's structure or ground state is in some doubt; see the notes after the results.", "structure": {"cell": {"a": 4.105, "c": 22.032}, "sites": [["K", "3a", 0, 0, 0], ["Bi", "3b", 0, 0, 0.5], ["S", "6c", 0, 0, 0.2382]], "relaxed_in": "r²SCAN+rVV10", "starting_structure": "a measured one from the Crystallography Open Database"}, "values": {"electron_mass_mₑ": 0.29, "electron_masses_by_direction_mₑ": {"in the ab plane": 0.2, "along c": 2.8}, "electron_density_of_states_mass_mₑ": 0.44, "effective_density_of_conduction_states_at_300_K_per_cm3": 7.4e+18, "conduction_bottom_at": "zone-boundary point k = (0, 0, 1.5)", "distance_to_the_next_conduction_band_eV": 1.32, "hole_mass_mₑ": 1.7, "hole_masses_by_direction_mₑ": {"in the ab plane": 1.2, "along c": 16}, "hole_density_of_states_mass_mₑ": 13, "effective_density_of_valence_states_at_300_K_per_cm3": 1.2e+21, "valence_top_at": "near k = (0.11, 0.15, 0.31)", "distance_to_the_next_valence_band_eV": 0.59}, "ground_state": {"method": "r²SCAN+rVV10", "program": "dft", "energy_above_hull_meV_per_atom": 0, "magnetic_order": "none"}, "notes_on_the_results": {"notes": ["The remaining notes are on the crystal's structure and ground state.", "Learned potentials relaxed some other structures of this formula and put them higher, and DFT didn't calculate them, so one may still be lower."]}, "run_times": {"this_property": ["r²SCAN+rVV10 single point with band energies, 7 runs (4 atoms, 100 k-points): from 4 s (bands at 1 k-point) to 11 s (bands at 320 k-points) on 4 vCPUs (AMD EPYC), summing to 55 s.", "BoltzTraP2, band interpolation and Boltzmann transport (4 atoms, 2 bands, 720 irreducible k-points): 58 s on 4 vCPUs (Intel Xeon).", "Together these used 7.5 vCPU-minutes."]}}